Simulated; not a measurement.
{"material": "amorphous Al₀.₈Ti₀.₂O₁.₆ on GaN", "family": "amorphous insulators on GaN and silicon carbide", "design": {"channel": "GaN", "host": "Al", "guest": "Ti", "share": 0.2, "nitrogen": 0}, "what": "one periodic stack of amorphous Al₀.₈Ti₀.₂O₁.₆ and GaN(0001), with two interfaces", "formula": "Al40Ga120Ti10H18N120O89", "method": "Quenched from the melt with the learned potential PET-MAD, and partly relaxed in r²SCAN with the channel's inner planes held. The barriers use this stack's line-up, HSE06 edges for the channel, and dielectric-dependent PBE0 edges for the vibrating glass. The channel is two mirrored halves, whose backs are capped with hydrogen and face each other across a gap.", "check_against_measurements": {"summary": "Barriers for holes were compared with 18 photoemission values from three groups, mostly of simple oxides on GaN. A change of insulator within one group's values was 0.63 eV off, against 1.03 eV for predicting no change, but among the metal oxides alone it was hardly better than predicting no change. Barriers for electrons failed the same check (1.6 eV off, no better than no change), and oxynitrides, the interface's own dipole and the other properties are unchecked.", "properties": {"barrier for holes": {"bar": "missed, with an error in a change of 0.63 eV, where 0.5 was allowed and predicting no change gives 1.03", "least_change_taken_as_resolved": "0.65 eV"}}, "failed": {"barrier for electrons": "an error in a change of 1.63 eV, against a bar of 0.50 and 1.60 for predicting no change"}}, "known_limit": "Against 12 measured cases on GaN and SiC, ten of this method's conduction edges were within about 0.8 eV, as often high as low. MgO's was about 3 eV too low, and that of an oxide of Al and Ti 1.5 eV too high. So a change in the barrier for electrons between insulators was no better than predicting none.", "caveats": ["By our own rule, a cell is partly crystallised if its cations' strongest Bragg peak is over half a perfect crystal's. Glassy ones have 0.15 to 0.4 of it, and some lie between.", "The hybrid's gaps of these glasses can miss those of real films by about 2 eV either way. Silica's is 9.9 eV against a measured 8.9 (Afanas'ev and Stesmans, 2000), and MgO's barriers on GaN are 2.3 eV for holes and 0.1 for electrons, against a measured 1.2 and 2.8 (Supardan and colleagues, 2019)."], "why_null": "On GaN, this method put the conduction edge about 3 eV too low for MgO, and 1.5 eV too high for an oxide of Al and Ti, so it gives no barrier for electrons for insulators like those.", "against_photoemission": "This very pair wasn't compared. In the check's Al₀.₆₄Ti₀.₃₆O₁.₆₈ on GaN, the insulator's conduction edge over the channel's valence edge is 1.55 eV above one group's measured value, and the barrier for holes is 0.66 eV above one group's measured value. This design may miss by another amount.", "quench_ps": 13.8, "partly_crystallised": false, "strongest_bragg_peak_of_the_cations": 0.344, "barriers_ev": {"electrons": null, "holes": 1.194}, "r2scan_gap_at_one_k_point_ev": 2.329, "largest_force_left_ev_angstrom": 0.14, "structure_from_learned_potential": {"lattice_angstrom": [[9.567, 5.524, 0.0], [-9.567, 5.524, 0.0], [0.0, 0.0, 47.803]], "sites_fractional": [["Ga", 0.0103, 0.4988, 0.5907], ["Ga", 0.1697, 0.8278, 0.5871], ["Ga", 0.0136, 0.0056, 0.5892], ["Ga", 0.1689, 0.3328, 0.5854], ["Ga", 0.3393, 0.6676, 0.5874], ["Ga", 0.3378, 0.1688, 0.586], ["Ga", 0.5106, 0.4987, 0.587], ["Ga", 0.6675, 0.835, 0.5861], ["Ga", 0.5027, 0.0006, 0.5816], ["Ga", 0.6689, 0.3286, 0.5861], ["Ga", 0.8399, 0.6725, 0.5873], ["Ga", 0.8348, 0.1682, 0.5868], ["N", 0.1708, 0.6631, 0.5738], ["N", 0.3316, 0.9982, 0.5735], ["N", 0.1713, 0.1679, 0.5725], ["N", 0.3414, 0.5008, 0.5751], ["N", 0.502, 0.8307, 0.5717], ["N", 0.5056, 0.3334, 0.5723], ["N", 0.6723, 0.6697, 0.5734], ["N", 0.8407, 0.0011, 0.5757], ["N", 0.6714, 0.1662, 0.5714], ["N", 0.8411, 0.502, 0.5767], ["N", 0.0069, 0.8363, 0.5738], ["N", 0.0023, 0.3346, 0.5732], ["Ga", 0.1666, 0.6655, 0.533], ["Ga", 0.3317, 0.9996, 0.5323], ["Ga", 0.1666, 0.1662, 0.5324], ["Ga", 0.3348, 0.5004, 0.5332], ["Ga", 0.4999, 0.8317, 0.5316], ["Ga", 0.5006, 0.3334, 0.5322], ["Ga", 0.6674, 0.6669, 0.5327], ["Ga", 0.8351, 0.0005, 0.5335], ["Ga", 0.6682, 0.1675, 0.5315], ["Ga", 0.8354, 0.5007, 0.5339], ["Ga", 0.0009, 0.8343, 0.533], ["Ga", 0.0001, 0.3342, 0.5328], ["N", 0.0, 0.5, 0.5192], ["N", 0.1667, 0.8333, 0.5192], ["N", 0.0, 0.0, 0.5192], ["N", 0.1667, 0.3333, 0.5192], ["N", 0.3333, 0.6667, 0.5192], ["N", 0.3333, 0.1667, 0.5192], ["N", 0.5, 0.5, 0.5192], ["N", 0.6667, 0.8333, 0.5192], ["N", 0.5, 0.0, 0.5192], ["N", 0.6667, 0.3333, 0.5192], ["N", 0.8333, 0.6667, 0.5192], ["N", 0.8333, 0.1667, 0.5192], ["Ga", 0.0, 0.5, 0.4783], ["Ga", 0.1667, 0.8333, 0.4783], ["Ga", 0.0, 0.0, 0.4783], ["Ga", 0.1667, 0.3333, 0.4783], ["Ga", 0.3333, 0.6667, 0.4783], ["Ga", 0.3333, 0.1667, 0.4783], ["Ga", 0.5, 0.5, 0.4783], ["Ga", 0.6667, 0.8333, 0.4783], ["Ga", 0.5, 0.0, 0.4783], ["Ga", 0.6667, 0.3333, 0.4783], ["Ga", 0.8333, 0.6667, 0.4783], ["Ga", 0.8333, 0.1667, 0.4783], ["N", 0.1667, 0.6667, 0.4649], ["N", 0.3333, 1.0, 0.4649], ["N", 0.1667, 0.1667, 0.4649], ["N", 0.3333, 0.5, 0.4649], ["N", 0.5, 0.8333, 0.4649], ["N", 0.5, 0.3333, 0.4649], ["N", 0.6667, 0.6667, 0.4649], ["N", 0.8333, 1.0, 0.4649], ["N", 0.6667, 0.1667, 0.4649], ["N", 0.8333, 0.5, 0.4649], ["N", 0.0, 0.8333, 0.4649], ["N", 1.0, 0.3333, 0.4649], ["Ga", 0.1667, 0.6667, 0.424], ["Ga", 0.3333, 1.0, 0.424], ["Ga", 0.1667, 0.1667, 0.424], ["Ga", 0.3333, 0.5, 0.424], ["Ga", 0.5, 0.8333, 0.424], ["Ga", 0.5, 0.3333, 0.424], ["Ga", 0.6667, 0.6667, 0.424], ["Ga", 0.8333, 1.0, 0.424], ["Ga", 0.6667, 0.1667, 0.424], ["Ga", 0.8333, 0.5, 0.424], ["Ga", 0.0, 0.8333, 0.424], ["Ga", 1.0, 0.3333, 0.424], ["N", 0.0, 0.5, 0.4106], ["N", 0.1667, 0.8333, 0.4106], ["N", 0.0, 0.0, 0.4106], ["N", 0.1667, 0.3333, 0.4106], ["N", 0.3333, 0.6667, 0.4106], ["N", 0.3333, 0.1667, 0.4106], ["N", 0.5, 0.5, 0.4106], ["N", 0.6667, 0.8333, 0.4106], ["N", 0.5, 0.0, 0.4106], ["N", 0.6667, 0.3333, 0.4106], ["N", 0.8333, 0.6667, 0.4106], ["N", 0.8333, 0.1667, 0.4106], ["Ga", 0.0, 0.5, 0.3696], ["Ga", 0.1667, 0.8333, 0.3696], ["Ga", 0.0, 0.0, 0.3696], ["Ga", 0.1667, 0.3333, 0.3696], ["Ga", 0.3333, 0.6667, 0.3696], ["Ga", 0.3333, 0.1667, 0.3696], ["Ga", 0.5, 0.5, 0.3696], ["Ga", 0.6667, 0.8333, 0.3696], ["Ga", 0.5, 0.0, 0.3696], ["Ga", 0.6667, 0.3333, 0.3696], ["Ga", 0.8333, 0.6667, 0.3696], ["Ga", 0.8333, 0.1667, 0.3696], ["N", 0.1667, 0.6667, 0.3562], ["N", 0.3333, 1.0, 0.3562], ["N", 0.1667, 0.1667, 0.3562], ["N", 0.3333, 0.5, 0.3562], ["N", 0.5, 0.8333, 0.3562], ["N", 0.5, 0.3333, 0.3562], ["N", 0.6667, 0.6667, 0.3562], ["N", 0.8333, 1.0, 0.3562], ["N", 0.6667, 0.1667, 0.3562], ["N", 0.8333, 0.5, 0.3562], ["N", 0.0, 0.8333, 0.3562], ["N", 1.0, 0.3333, 0.3562], ["H", 0.3333, 1.0, 0.3349], ["H", 0.1667, 0.1667, 0.3349], ["H", 0.3333, 0.5, 0.3349], ["H", 0.5, 0.8333, 0.3349], ["H", 0.6667, 0.6667, 0.3349], ["H", 0.6667, 0.1667, 0.3349], ["H", 0.8333, 0.5, 0.3349], ["H", 0.0, 0.8333, 0.3349], ["H", 1.0, 0.3333, 0.3349], ["Ga", 0.9976, 0.5082, 0.0018], ["Ga", 0.1681, 0.8369, 0.0001], ["Ga", 0.0029, 0.0119, 0.9982], ["Ga", 0.1689, 0.3402, 0.0003], ["Ga", 0.3317, 0.6664, 0.001], ["Ga", 0.3274, 0.1703, 0.9981], ["Ga", 0.5007, 0.5067, 0.0006], ["Ga", 0.6693, 0.8378, 0.0008], ["Ga", 0.4978, 0.0078, 0.0011], ["Ga", 0.6697, 0.3397, 0.0016], ["Ga", 0.8265, 0.6691, 0.9993], ["Ga", 0.8297, 0.169, 0.0017], ["N", 0.1679, 0.672, 0.0145], ["N", 0.3299, 0.006, 0.0136], ["N", 0.1665, 0.1721, 0.0137], ["N", 0.3341, 0.5035, 0.0149], ["N", 0.4997, 0.8385, 0.0119], ["N", 0.4975, 0.3353, 0.0116], ["N", 0.6653, 0.6713, 0.0147], ["N", 0.8353, 0.0047, 0.014], ["N", 0.6651, 0.1709, 0.015], ["N", 0.8318, 0.5071, 0.015], ["N", 0.9988, 0.8389, 0.0106], ["N", 0.9989, 0.3386, 0.0123], ["Ga", 0.1672, 0.6676, 0.0548], ["Ga", 0.3327, 0.0011, 0.0543], ["Ga", 0.1668, 0.1669, 0.0541], ["Ga", 0.3336, 0.5003, 0.0549], ["Ga", 0.5002, 0.8339, 0.0539], ["Ga", 0.499, 0.3331, 0.0537], ["Ga", 0.6668, 0.667, 0.0548], ["Ga", 0.8342, 0.0003, 0.0544], ["Ga", 0.6666, 0.1671, 0.0551], ["Ga", 0.8331, 0.5012, 0.055], ["Ga", 0.9996, 0.8342, 0.0532], ["Ga", 0.0003, 0.3341, 0.0541], ["N", 0.0, 0.5, 0.0677], ["N", 0.1667, 0.8333, 0.0677], ["N", 0.0, 0.0, 0.0677], ["N", 0.1667, 0.3333, 0.0677], ["N", 0.3333, 0.6667, 0.0677], ["N", 0.3333, 0.1667, 0.0677], ["N", 0.5, 0.5, 0.0677], ["N", 0.6667, 0.8333, 0.0677], ["N", 0.5, 0.0, 0.0677], ["N", 0.6667, 0.3333, 0.0677], ["N", 0.8333, 0.6667, 0.0677], ["N", 0.8333, 0.1667, 0.0677], ["Ga", 0.0, 0.5, 0.1087], ["Ga", 0.1667, 0.8333, 0.1087], ["Ga", 0.0, 0.0, 0.1087], ["Ga", 0.1667, 0.3333, 0.1087], ["Ga", 0.3333, 0.6667, 0.1087], ["Ga", 0.3333, 0.1667, 0.1087], ["Ga", 0.5, 0.5, 0.1087], ["Ga", 0.6667, 0.8333, 0.1087], ["Ga", 0.5, 0.0, 0.1087], ["Ga", 0.6667, 0.3333, 0.1087], ["Ga", 0.8333, 0.6667, 0.1087], ["Ga", 0.8333, 0.1667, 0.1087], ["N", 0.1667, 0.6667, 0.1221], ["N", 0.3333, 1.0, 0.1221], ["N", 0.1667, 0.1667, 0.1221], ["N", 0.3333, 0.5, 0.1221], ["N", 0.5, 0.8333, 0.1221], ["N", 0.5, 0.3333, 0.1221], ["N", 0.6667, 0.6667, 0.1221], ["N", 0.8333, 1.0, 0.1221], ["N", 0.6667, 0.1667, 0.1221], ["N", 0.8333, 0.5, 0.1221], ["N", 0.0, 0.8333, 0.1221], ["N", 1.0, 0.3333, 0.1221], ["Ga", 0.1667, 0.6667, 0.163], ["Ga", 0.3333, 1.0, 0.163], ["Ga", 0.1667, 0.1667, 0.163], ["Ga", 0.3333, 0.5, 0.163], ["Ga", 0.5, 0.8333, 0.163], ["Ga", 0.5, 0.3333, 0.163], ["Ga", 0.6667, 0.6667, 0.163], ["Ga", 0.8333, 1.0, 0.163], ["Ga", 0.6667, 0.1667, 0.163], ["Ga", 0.8333, 0.5, 0.163], ["Ga", 0.0, 0.8333, 0.163], ["Ga", 1.0, 0.3333, 0.163], ["N", 0.0, 0.5, 0.1764], ["N", 0.1667, 0.8333, 0.1764], ["N", 0.0, 0.0, 0.1764], ["N", 0.1667, 0.3333, 0.1764], ["N", 0.3333, 0.6667, 0.1764], ["N", 0.3333, 0.1667, 0.1764], ["N", 0.5, 0.5, 0.1764], ["N", 0.6667, 0.8333, 0.1764], ["N", 0.5, 0.0, 0.1764], ["N", 0.6667, 0.3333, 0.1764], ["N", 0.8333, 0.6667, 0.1764], ["N", 0.8333, 0.1667, 0.1764], ["Ga", 0.0, 0.5, 0.2173], ["Ga", 0.1667, 0.8333, 0.2173], ["Ga", 0.0, 0.0, 0.2173], ["Ga", 0.1667, 0.3333, 0.2173], ["Ga", 0.3333, 0.6667, 0.2173], ["Ga", 0.3333, 0.1667, 0.2173], ["Ga", 0.5, 0.5, 0.2173], ["Ga", 0.6667, 0.8333, 0.2173], ["Ga", 0.5, 0.0, 0.2173], ["Ga", 0.6667, 0.3333, 0.2173], ["Ga", 0.8333, 0.6667, 0.2173], ["Ga", 0.8333, 0.1667, 0.2173], ["N", 0.1667, 0.6667, 0.2307], ["N", 0.3333, 1.0, 0.2307], ["N", 0.1667, 0.1667, 0.2307], ["N", 0.3333, 0.5, 0.2307], ["N", 0.5, 0.8333, 0.2307], ["N", 0.5, 0.3333, 0.2307], ["N", 0.6667, 0.6667, 0.2307], ["N", 0.8333, 1.0, 0.2307], ["N", 0.6667, 0.1667, 0.2307], ["N", 0.8333, 0.5, 0.2307], ["N", 0.0, 0.8333, 0.2307], ["N", 1.0, 0.3333, 0.2307], ["H", 0.3333, 1.0, 0.2521], ["H", 0.1667, 0.1667, 0.2521], ["H", 0.3333, 0.5, 0.2521], ["H", 0.5, 0.8333, 0.2521], ["H", 0.6667, 0.6667, 0.2521], ["H", 0.6667, 0.1667, 0.2521], ["H", 0.8333, 0.5, 0.2521], ["H", 0.0, 0.8333, 0.2521], ["H", 1.0, 0.3333, 0.2521], ["O", 0.4764, 0.0346, 0.7999], ["Ti", 0.0683, 0.6396, 0.8225], ["O", 0.3654, 0.8014, 0.8802], ["O", 0.366, 0.5557, 0.7019], ["O", 0.794, 0.3567, 0.8638], ["O", 0.8827, 0.099, 0.7149], ["Al", 0.3914, 0.8435, 0.7998], ["Al", 0.5121, 0.3307, 0.6422], ["O", 0.3417, 0.6934, 0.6263], ["Al", 0.7801, 0.1279, 0.7799], ["O", 0.8282, 0.8092, 0.7239], ["O", 0.2054, 0.3513, 0.9629], ["O", 0.3808, 0.3518, 0.6623], ["O", 0.5917, 0.0459, 0.6685], ["O", 0.5328, 0.8788, 0.8275], ["O", 0.8116, 0.6434, 0.8652], ["O", 0.0714, 0.3542, 0.713], ["O", 0.4122, 0.1908, 0.7508], ["O", 0.1529, 0.6173, 0.9159], ["O", 0.7648, 0.1663, 0.8157], ["O", 0.5923, 0.8091, 0.7318], ["O", 0.6719, 0.4128, 0.7624], ["O", 0.6434, 0.1306, 0.7594], ["Al", 0.7268, 0.6601, 0.7022], ["O", 0.1403, 0.3016, 0.6231], ["O", 0.4072, 0.0065, 0.7218], ["Al", 0.1746, 0.2061, 0.9402], ["O", 0.3029, 0.3782, 0.9176], ["Al", 0.8698, 0.5305, 0.8779], ["Al", 0.0212, 0.6817, 0.6938], ["O", 0.4842, 0.663, 0.9214], ["O", 0.9968, 0.8711, 0.7695], ["O", 0.0277, 0.2883, 0.8691], ["O", 0.7474, 0.7896, 0.8139], ["O", 0.8105, 0.9983, 0.7692], ["O", 0.2861, 0.5424, 0.8771], ["O", 0.9395, 0.9648, 0.8692], ["Al", 0.3493, 0.5172, 0.9435], ["O", 0.2147, 0.8416, 0.9618], ["O", 0.4368, 0.5524, 0.8257], ["Al", 0.6457, 0.6822, 0.9426], ["Al", 0.1968, 0.6429, 0.8819], ["O", 0.6287, 0.8056, 0.625], ["Al", 0.8304, 0.0105, 0.9478], ["O", 0.3106, 0.868, 0.7684], ["O", 0.7815, 0.3277, 0.7187], ["O", 0.7836, 0.1229, 0.8662], ["Al", 0.4106, 0.4288, 0.6953], ["O", 0.5755, 0.5075, 0.6243], ["Al", 0.1997, 0.5324, 0.7064], ["O", 0.0824, 0.2067, 0.6693], ["O", 0.3501, 0.2067, 0.6235], ["Al", 0.6647, 0.1791, 0.9489], ["O", 0.8965, 0.3081, 0.7687], ["Al", 0.4519, 0.0495, 0.76], ["O", 0.0047, 0.0666, 0.9604], ["Al", 0.9167, 0.1057, 0.886], ["O", 0.4582, 0.7342, 0.7843], ["Al", 0.2113, 0.2136, 0.644], ["O", 0.5991, 0.741, 0.8647], ["Al", 0.4977, 0.3715, 0.7644], ["O", 0.7177, 0.3464, 0.9641], ["Ti", 0.5682, 0.7354, 0.821], ["O", 0.8499, 0.732, 0.6253], ["Al", 0.1905, 0.6727, 0.6454], ["O", 0.4961, 0.0609, 0.9639], ["O", 0.7089, 0.843, 0.9628], ["O", 0.132, 0.7803, 0.6257], ["O", 0.6484, 0.1869, 0.9147], ["O", 0.9927, 0.4319, 0.8223], ["Al", 0.6831, 0.1923, 0.8808], ["O", 0.7533, 0.7353, 0.9127], ["Al", 0.3326, 0.0119, 0.946], ["Al", 0.6775, 0.6823, 0.6381], ["O", 0.6327, 0.2834, 0.6231], ["O", 0.7755, 0.6277, 0.962], ["O", 0.1198, 0.6023, 0.6824], ["Al", 0.7043, 0.2161, 0.6502], ["Ti", 0.5035, 0.8678, 0.6432], ["O", 0.073, 0.0152, 0.627], ["Al", 0.7732, 0.9354, 0.7348], ["O", 0.0746, 0.7524, 0.7285], ["O", 0.0717, 0.0313, 0.8196], ["Ti", 0.2083, 0.346, 0.8831], ["O", 0.5048, 0.9823, 0.6193], ["Al", 0.8878, 0.2602, 0.7054], ["O", 0.3354, 0.091, 0.6808], ["Al", 0.1731, 0.718, 0.7541], ["Ti", 0.3102, 0.3766, 0.8156], ["Al", 0.8317, 0.5146, 0.9475], ["O", 0.1042, 0.0347, 0.7202], ["O", 0.5278, 0.09, 0.8605], ["O", 0.7819, 0.1285, 0.964], ["Ti", 0.3013, 0.1158, 0.7164], ["O", 0.4122, 0.3258, 0.7972], ["Ti", 0.9376, 0.8643, 0.8035], ["Al", 0.7467, 0.3152, 0.7549], ["O", 0.0956, 0.1661, 0.9046], ["Al", 0.1658, 0.6678, 0.9491], ["O", 0.4733, 0.5176, 0.7549], ["O", 0.8458, 0.5113, 0.9129], ["O", 0.669, 0.7008, 0.673], ["Al", 0.0854, 0.1898, 0.7062], ["O", 0.2498, 0.7458, 0.8231], ["O", 0.0354, 0.8196, 0.6751], ["O", 0.0783, 0.5955, 0.7808], ["Al", 0.4551, 0.7009, 0.887], ["O", 0.0559, 0.4933, 0.6294], ["O", 0.9973, 0.5634, 0.965], ["Al", 0.0483, 0.4241, 0.7878], ["O", 0.5016, 0.5442, 0.9631], ["O", 0.047, 0.6115, 0.8632], ["O", 0.6206, 0.3088, 0.6707], ["Al", 0.0237, 0.846, 0.6403], ["Al", 0.5896, 0.0596, 0.8282], ["O", 0.2509, 0.6314, 0.7377], ["O", 0.1776, 0.3802, 0.7937], ["O", 0.2828, 0.1369, 0.9587], ["Al", 0.0023, 0.8652, 0.7338], ["Al", 0.6995, 0.408, 0.6999], ["O", 0.291, 0.627, 0.9634], ["O", 0.9821, 0.7398, 0.8178], ["Ti", 0.7791, 0.7739, 0.8772], ["O", 0.809, 0.0191, 0.9135], ["O", 0.2269, 0.9751, 0.8603], ["O", 0.347, 0.8294, 0.667], ["Al", 0.367, 0.9677, 0.8782], ["O", 0.2816, 0.2767, 0.7135], ["O", 0.8325, 0.1952, 0.6247], ["O", 0.5843, 0.4769, 0.7079], ["Al", 0.8889, 0.2859, 0.8449], ["Ti", 0.4454, 0.6601, 0.7472], ["O", 0.3391, 0.0045, 0.9113], ["O", 0.2536, 0.2663, 0.8529], ["Al", 0.4251, 0.9938, 0.6852], ["Al", 0.9989, 0.3023, 0.6433], ["O", 0.8728, 0.2917, 0.6702], ["Ti", 0.1296, 0.0575, 0.855], ["O", 0.8379, 0.5822, 0.6978]]}, "structure_after_r2scan": {"lattice_angstrom": [[9.567, 5.524, 0.0], [-9.567, 5.524, 0.0], [0.0, 0.0, 47.803]], "sites_fractional": [["Ga", 0.0099, 0.4965, 0.5907], ["Ga", 0.1685, 0.8252, 0.5871], ["Ga", 0.0128, 0.0029, 0.5892], ["Ga", 0.1678, 0.3303, 0.5858], ["Ga", 0.3388, 0.666, 0.5873], ["Ga", 0.337, 0.1667, 0.5859], ["Ga", 0.5095, 0.496, 0.587], ["Ga", 0.6665, 0.8323, 0.5862], ["Ga", 0.5027, 0.9986, 0.582], ["Ga", 0.6682, 0.3265, 0.5863], ["Ga", 0.839, 0.6702, 0.5872], ["Ga", 0.834, 0.1662, 0.5868], ["N", 0.1702, 0.6611, 0.5737], ["N", 0.3315, 0.996, 0.5736], ["N", 0.1704, 0.1658, 0.5725], ["N", 0.3405, 0.4987, 0.5752], ["N", 0.5017, 0.829, 0.5717], ["N", 0.5051, 0.3315, 0.5722], ["N", 0.6714, 0.6672, 0.5733], ["N", 0.8399, 0.9988, 0.5757], ["N", 0.6707, 0.1644, 0.5714], ["N", 0.8405, 0.5001, 0.5766], ["N", 0.0061, 0.8341, 0.5737], ["N", 0.0018, 0.3326, 0.5732], ["Ga", 0.1666, 0.6653, 0.5331], ["Ga", 0.3317, 0.9994, 0.5325], ["Ga", 0.1665, 0.1661, 0.5325], ["Ga", 0.3346, 0.5001, 0.5334], ["Ga", 0.4999, 0.8317, 0.5317], ["Ga", 0.5006, 0.3333, 0.5322], ["Ga", 0.6673, 0.6667, 0.5327], ["Ga", 0.835, 0.0003, 0.5336], ["Ga", 0.6681, 0.1673, 0.5316], ["Ga", 0.8353, 0.5004, 0.534], ["Ga", 0.0009, 0.8341, 0.5331], ["Ga", 0.0001, 0.3341, 0.5329], ["N", 0.0, 0.5, 0.5192], ["N", 0.1667, 0.8333, 0.5192], ["N", 0.0, 0.0, 0.5192], ["N", 0.1667, 0.3333, 0.5192], ["N", 0.3333, 0.6667, 0.5192], ["N", 0.3333, 0.1667, 0.5192], ["N", 0.5, 0.5, 0.5192], ["N", 0.6667, 0.8333, 0.5192], ["N", 0.5, 0.0, 0.5192], ["N", 0.6667, 0.3333, 0.5192], ["N", 0.8333, 0.6667, 0.5192], ["N", 0.8333, 0.1667, 0.5192], ["Ga", 0.0, 0.5, 0.4783], ["Ga", 0.1667, 0.8333, 0.4783], ["Ga", 0.0, 0.0, 0.4783], ["Ga", 0.1667, 0.3333, 0.4783], ["Ga", 0.3333, 0.6667, 0.4783], ["Ga", 0.3333, 0.1667, 0.4783], ["Ga", 0.5, 0.5, 0.4783], ["Ga", 0.6667, 0.8333, 0.4783], ["Ga", 0.5, 0.0, 0.4783], ["Ga", 0.6667, 0.3333, 0.4783], ["Ga", 0.8333, 0.6667, 0.4783], ["Ga", 0.8333, 0.1667, 0.4783], ["N", 0.1667, 0.6667, 0.4649], ["N", 0.3333, 1.0, 0.4649], ["N", 0.1667, 0.1667, 0.4649], ["N", 0.3333, 0.5, 0.4649], ["N", 0.5, 0.8333, 0.4649], ["N", 0.5, 0.3333, 0.4649], ["N", 0.6667, 0.6667, 0.4649], ["N", 0.8333, 1.0, 0.4649], ["N", 0.6667, 0.1667, 0.4649], ["N", 0.8333, 0.5, 0.4649], ["N", 0.0, 0.8333, 0.4649], ["N", 1.0, 0.3333, 0.4649], ["Ga", 0.1667, 0.6667, 0.424], ["Ga", 0.3333, 1.0, 0.424], ["Ga", 0.1667, 0.1667, 0.424], ["Ga", 0.3333, 0.5, 0.424], ["Ga", 0.5, 0.8333, 0.424], ["Ga", 0.5, 0.3333, 0.424], ["Ga", 0.6667, 0.6667, 0.424], ["Ga", 0.8333, 1.0, 0.424], ["Ga", 0.6667, 0.1667, 0.424], ["Ga", 0.8333, 0.5, 0.424], ["Ga", 0.0, 0.8333, 0.424], ["Ga", 1.0, 0.3333, 0.424], ["N", 0.0, 0.5, 0.4106], ["N", 0.1667, 0.8333, 0.4106], ["N", 0.0, 0.0, 0.4106], ["N", 0.1667, 0.3333, 0.4106], ["N", 0.3333, 0.6667, 0.4106], ["N", 0.3333, 0.1667, 0.4106], ["N", 0.5, 0.5, 0.4106], ["N", 0.6667, 0.8333, 0.4106], ["N", 0.5, 0.0, 0.4106], ["N", 0.6667, 0.3333, 0.4106], ["N", 0.8333, 0.6667, 0.4106], ["N", 0.8333, 0.1667, 0.4106], ["Ga", 0.0, 0.5, 0.3696], ["Ga", 0.1667, 0.8333, 0.3696], ["Ga", 0.0, 0.0, 0.3696], ["Ga", 0.1667, 0.3333, 0.3696], ["Ga", 0.3333, 0.6667, 0.3696], ["Ga", 0.3333, 0.1667, 0.3696], ["Ga", 0.5, 0.5, 0.3696], ["Ga", 0.6667, 0.8333, 0.3696], ["Ga", 0.5, 0.0, 0.3696], ["Ga", 0.6667, 0.3333, 0.3696], ["Ga", 0.8333, 0.6667, 0.3696], ["Ga", 0.8333, 0.1667, 0.3696], ["N", 0.1667, 0.6667, 0.3562], ["N", 0.3333, 1.0, 0.3562], ["N", 0.1667, 0.1667, 0.3562], ["N", 0.3333, 0.5, 0.3562], ["N", 0.5, 0.8333, 0.3562], ["N", 0.5, 0.3333, 0.3562], ["N", 0.6667, 0.6667, 0.3562], ["N", 0.8333, 1.0, 0.3562], ["N", 0.6667, 0.1667, 0.3562], ["N", 0.8333, 0.5, 0.3562], ["N", 0.0, 0.8333, 0.3562], ["N", 1.0, 0.3333, 0.3562], ["H", 0.3333, 1.0, 0.3349], ["H", 0.1667, 0.1667, 0.3349], ["H", 0.3333, 0.5, 0.3349], ["H", 0.5, 0.8333, 0.3349], ["H", 0.6667, 0.6667, 0.3349], ["H", 0.6667, 0.1667, 0.3349], ["H", 0.8333, 0.5, 0.3349], ["H", 0.0, 0.8333, 0.3349], ["H", 1.0, 0.3333, 0.3349], ["Ga", 0.9945, 0.5059, 0.0016], ["Ga", 0.1655, 0.8344, 0.0], ["Ga", 1.0, 0.0094, 0.9983], ["Ga", 0.1662, 0.3378, 0.0002], ["Ga", 0.3285, 0.6635, 0.0007], ["Ga", 0.3243, 0.1672, 0.998], ["Ga", 0.4978, 0.5042, 0.0003], ["Ga", 0.666, 0.8347, 0.0008], ["Ga", 0.495, 0.0055, 0.001], ["Ga", 0.6669, 0.3372, 0.0013], ["Ga", 0.8236, 0.6663, 0.9989], ["Ga", 0.8269, 0.1666, 0.0015], ["N", 0.1651, 0.6696, 0.0144], ["N", 0.3274, 0.0037, 0.0136], ["N", 0.1641, 0.1699, 0.0137], ["N", 0.3317, 0.5014, 0.0148], ["N", 0.4969, 0.8362, 0.0119], ["N", 0.4949, 0.3329, 0.0115], ["N", 0.6628, 0.6688, 0.0146], ["N", 0.8323, 0.0022, 0.0139], ["N", 0.6626, 0.1688, 0.0148], ["N", 0.829, 0.5048, 0.0148], ["N", 0.9962, 0.8364, 0.0105], ["N", 0.9962, 0.3365, 0.0123], ["Ga", 0.1669, 0.6674, 0.0547], ["Ga", 0.3323, 0.0009, 0.0542], ["Ga", 0.1666, 0.1668, 0.0541], ["Ga", 0.3333, 0.5001, 0.0547], ["Ga", 0.4997, 0.8336, 0.0538], ["Ga", 0.4986, 0.3328, 0.0535], ["Ga", 0.6665, 0.6667, 0.0546], ["Ga", 0.8339, 0.0001, 0.0544], ["Ga", 0.6663, 0.167, 0.0549], ["Ga", 0.8328, 0.501, 0.0548], ["Ga", 0.9991, 0.8338, 0.0531], ["Ga", 1.0, 0.3339, 0.054], ["N", 0.0, 0.5, 0.0677], ["N", 0.1667, 0.8333, 0.0677], ["N", 0.0, 0.0, 0.0677], ["N", 0.1667, 0.3333, 0.0677], ["N", 0.3333, 0.6667, 0.0677], ["N", 0.3333, 0.1667, 0.0677], ["N", 0.5, 0.5, 0.0677], ["N", 0.6667, 0.8333, 0.0677], ["N", 0.5, 0.0, 0.0677], ["N", 0.6667, 0.3333, 0.0677], ["N", 0.8333, 0.6667, 0.0677], ["N", 0.8333, 0.1667, 0.0677], ["Ga", 0.0, 0.5, 0.1087], ["Ga", 0.1667, 0.8333, 0.1087], ["Ga", 0.0, 0.0, 0.1087], ["Ga", 0.1667, 0.3333, 0.1087], ["Ga", 0.3333, 0.6667, 0.1087], ["Ga", 0.3333, 0.1667, 0.1087], ["Ga", 0.5, 0.5, 0.1087], ["Ga", 0.6667, 0.8333, 0.1087], ["Ga", 0.5, 0.0, 0.1087], ["Ga", 0.6667, 0.3333, 0.1087], ["Ga", 0.8333, 0.6667, 0.1087], ["Ga", 0.8333, 0.1667, 0.1087], ["N", 0.1667, 0.6667, 0.1221], ["N", 0.3333, 1.0, 0.1221], ["N", 0.1667, 0.1667, 0.1221], ["N", 0.3333, 0.5, 0.1221], ["N", 0.5, 0.8333, 0.1221], ["N", 0.5, 0.3333, 0.1221], ["N", 0.6667, 0.6667, 0.1221], ["N", 0.8333, 1.0, 0.1221], ["N", 0.6667, 0.1667, 0.1221], ["N", 0.8333, 0.5, 0.1221], ["N", 0.0, 0.8333, 0.1221], ["N", 1.0, 0.3333, 0.1221], ["Ga", 0.1667, 0.6667, 0.163], ["Ga", 0.3333, 1.0, 0.163], ["Ga", 0.1667, 0.1667, 0.163], ["Ga", 0.3333, 0.5, 0.163], ["Ga", 0.5, 0.8333, 0.163], ["Ga", 0.5, 0.3333, 0.163], ["Ga", 0.6667, 0.6667, 0.163], ["Ga", 0.8333, 1.0, 0.163], ["Ga", 0.6667, 0.1667, 0.163], ["Ga", 0.8333, 0.5, 0.163], ["Ga", 0.0, 0.8333, 0.163], ["Ga", 1.0, 0.3333, 0.163], ["N", 0.0, 0.5, 0.1764], ["N", 0.1667, 0.8333, 0.1764], ["N", 0.0, 0.0, 0.1764], ["N", 0.1667, 0.3333, 0.1764], ["N", 0.3333, 0.6667, 0.1764], ["N", 0.3333, 0.1667, 0.1764], ["N", 0.5, 0.5, 0.1764], ["N", 0.6667, 0.8333, 0.1764], ["N", 0.5, 0.0, 0.1764], ["N", 0.6667, 0.3333, 0.1764], ["N", 0.8333, 0.6667, 0.1764], ["N", 0.8333, 0.1667, 0.1764], ["Ga", 0.0, 0.5, 0.2173], ["Ga", 0.1667, 0.8333, 0.2173], ["Ga", 0.0, 0.0, 0.2173], ["Ga", 0.1667, 0.3333, 0.2173], ["Ga", 0.3333, 0.6667, 0.2173], ["Ga", 0.3333, 0.1667, 0.2173], ["Ga", 0.5, 0.5, 0.2173], ["Ga", 0.6667, 0.8333, 0.2173], ["Ga", 0.5, 0.0, 0.2173], ["Ga", 0.6667, 0.3333, 0.2173], ["Ga", 0.8333, 0.6667, 0.2173], ["Ga", 0.8333, 0.1667, 0.2173], ["N", 0.1667, 0.6667, 0.2307], ["N", 0.3333, 1.0, 0.2307], ["N", 0.1667, 0.1667, 0.2307], ["N", 0.3333, 0.5, 0.2307], ["N", 0.5, 0.8333, 0.2307], ["N", 0.5, 0.3333, 0.2307], ["N", 0.6667, 0.6667, 0.2307], ["N", 0.8333, 1.0, 0.2307], ["N", 0.6667, 0.1667, 0.2307], ["N", 0.8333, 0.5, 0.2307], ["N", 0.0, 0.8333, 0.2307], ["N", 1.0, 0.3333, 0.2307], ["H", 0.3333, 1.0, 0.2521], ["H", 0.1667, 0.1667, 0.2521], ["H", 0.3333, 0.5, 0.2521], ["H", 0.5, 0.8333, 0.2521], ["H", 0.6667, 0.6667, 0.2521], ["H", 0.6667, 0.1667, 0.2521], ["H", 0.8333, 0.5, 0.2521], ["H", 0.0, 0.8333, 0.2521], ["H", 1.0, 0.3333, 0.2521], ["O", 0.4627, 0.0176, 0.8002], ["Ti", 0.0558, 0.6175, 0.822], ["O", 0.3525, 0.7867, 0.8797], ["O", 0.3582, 0.5431, 0.7025], ["O", 0.7804, 0.3411, 0.8632], ["O", 0.8722, 0.0853, 0.7142], ["Al", 0.3789, 0.8263, 0.7995], ["Al", 0.5077, 0.3249, 0.6424], ["O", 0.3397, 0.6913, 0.626], ["Al", 0.7655, 0.1103, 0.7798], ["O", 0.8199, 0.7972, 0.7233], ["O", 0.1987, 0.345, 0.9627], ["O", 0.3757, 0.3442, 0.6626], ["O", 0.5852, 0.0375, 0.6689], ["O", 0.5204, 0.8613, 0.827], ["O", 0.7971, 0.6272, 0.8643], ["O", 0.0619, 0.3419, 0.713], ["O", 0.4015, 0.1765, 0.7514], ["O", 0.1446, 0.6092, 0.9159], ["O", 0.751, 0.1478, 0.8156], ["O", 0.5815, 0.7921, 0.7312], ["O", 0.6613, 0.3986, 0.7629], ["O", 0.6299, 0.1154, 0.7594], ["Al", 0.7188, 0.6477, 0.7021], ["O", 0.1362, 0.2959, 0.6232], ["O", 0.3966, 0.9939, 0.7221], ["Al", 0.1672, 0.1989, 0.9405], ["O", 0.2952, 0.3678, 0.9174], ["Al", 0.856, 0.5152, 0.8773], ["Al", 0.0144, 0.6698, 0.6938], ["O", 0.4736, 0.6527, 0.921], ["O", 0.9836, 0.855, 0.7694], ["O", 0.0156, 0.2721, 0.8688], ["O", 0.7305, 0.7665, 0.8129], ["O", 0.7965, 0.9822, 0.7684], ["O", 0.2722, 0.5277, 0.8769], ["O", 0.9276, 0.9509, 0.8695], ["Al", 0.3414, 0.5084, 0.9433], ["O", 0.2102, 0.8365, 0.9616], ["O", 0.4172, 0.5337, 0.8256], ["Al", 0.637, 0.6754, 0.9423], ["Al", 0.1836, 0.6284, 0.8817], ["O", 0.6255, 0.7989, 0.6249], ["Al", 0.8241, 0.0043, 0.948], ["O", 0.2979, 0.8521, 0.7683], ["O", 0.7702, 0.3133, 0.7189], ["O", 0.7707, 0.1073, 0.8664], ["Al", 0.4028, 0.4162, 0.696], ["O", 0.5718, 0.5019, 0.6243], ["Al", 0.1915, 0.5196, 0.7065], ["O", 0.0768, 0.1988, 0.6693], ["O", 0.3467, 0.2033, 0.6233], ["Al", 0.66, 0.1743, 0.9487], ["O", 0.8831, 0.2897, 0.7685], ["Al", 0.4392, 0.0341, 0.7607], ["O", 0.9985, 0.0596, 0.9604], ["Al", 0.9048, 0.0917, 0.8863], ["O", 0.4443, 0.7163, 0.7838], ["Al", 0.2069, 0.2073, 0.6442], ["O", 0.585, 0.7235, 0.8642], ["Al", 0.4872, 0.3565, 0.7653], ["O", 0.7119, 0.3418, 0.9636], ["Ti", 0.5525, 0.7158, 0.8206], ["O", 0.8472, 0.7273, 0.6253], ["Al", 0.1878, 0.6681, 0.6455], ["O", 0.4917, 0.0553, 0.9636], ["O", 0.7012, 0.8367, 0.9626], ["O", 0.1298, 0.7762, 0.6255], ["O", 0.6409, 0.1784, 0.9146], ["O", 0.9813, 0.4116, 0.8219], ["Al", 0.6704, 0.1774, 0.8807], ["O", 0.7404, 0.7212, 0.9121], ["Al", 0.3279, 0.0064, 0.9459], ["Al", 0.6747, 0.6763, 0.6384], ["O", 0.6292, 0.2785, 0.623], ["O", 0.7715, 0.6238, 0.9616], ["O", 0.1158, 0.5933, 0.6822], ["Al", 0.6986, 0.2085, 0.6501], ["Ti", 0.5014, 0.8617, 0.6436], ["O", 0.0706, 0.0097, 0.627], ["Al", 0.7623, 0.9212, 0.7341], ["O", 0.0642, 0.7377, 0.7286], ["O", 0.0548, 0.005, 0.8194], ["Ti", 0.1954, 0.3301, 0.8833], ["O", 0.5108, 0.9802, 0.6195], ["Al", 0.8781, 0.2474, 0.7055], ["O", 0.3277, 0.0801, 0.681], ["Al", 0.1615, 0.7015, 0.7542], ["Ti", 0.2946, 0.3564, 0.8157], ["Al", 0.8265, 0.5097, 0.9471], ["O", 0.0941, 0.0218, 0.72], ["O", 0.5145, 0.0734, 0.8605], ["O", 0.7788, 0.1255, 0.9638], ["Ti", 0.2926, 0.1032, 0.7168], ["O", 0.4007, 0.3092, 0.7979], ["Ti", 0.9211, 0.8379, 0.8033], ["Al", 0.7345, 0.2998, 0.7551], ["O", 0.0833, 0.1568, 0.9055], ["Al", 0.1608, 0.6626, 0.9489], ["O", 0.4619, 0.5007, 0.7549], ["O", 0.8383, 0.503, 0.9125], ["O", 0.6633, 0.692, 0.6731], ["Al", 0.0764, 0.1773, 0.7064], ["O", 0.2369, 0.7269, 0.8226], ["O", 0.0308, 0.8083, 0.675], ["O", 0.0666, 0.5752, 0.7803], ["Al", 0.4418, 0.6859, 0.8865], ["O", 0.054, 0.4893, 0.6293], ["O", 0.9919, 0.558, 0.9646], ["Al", 0.0359, 0.4037, 0.7874], ["O", 0.495, 0.537, 0.9628], ["O", 0.033, 0.5936, 0.863], ["O", 0.6136, 0.2993, 0.6706], ["Al", 0.021, 0.8402, 0.6405], ["Al", 0.5761, 0.0418, 0.8283], ["O", 0.2415, 0.618, 0.7376], ["O", 0.1628, 0.3564, 0.7929], ["O", 0.278, 0.1313, 0.9586], ["Al", 0.9926, 0.8519, 0.7337], ["Al", 0.6919, 0.3964, 0.7], ["O", 0.2854, 0.6208, 0.9632], ["O", 0.9624, 0.7101, 0.8165], ["Ti", 0.7655, 0.7581, 0.8767], ["O", 0.7975, 0.007, 0.9138], ["O", 0.2123, 0.956, 0.8604], ["O", 0.3424, 0.8225, 0.6669], ["Al", 0.3544, 0.9527, 0.8783], ["O", 0.2718, 0.2638, 0.7137], ["O", 0.8297, 0.1915, 0.6246], ["O", 0.5773, 0.4657, 0.7078], ["Al", 0.875, 0.268, 0.8447], ["Ti", 0.435, 0.6435, 0.7467], ["O", 0.3308, 0.9951, 0.9112], ["O", 0.2365, 0.2458, 0.8526], ["Al", 0.4187, 0.9849, 0.6856], ["Al", 0.9949, 0.2965, 0.6438], ["O", 0.8663, 0.2838, 0.6703], ["Ti", 0.1151, 0.0383, 0.8544], ["O", 0.8305, 0.57, 0.6973]]}, "definitions": "The barrier for holes is the channel's valence edge less the insulator's, and that for electrons is the insulator's conduction edge less the channel's. By our own rule, the glass's valence edge passes over one filled level for every 20 anions, which in oxides usually puts it 0.2 to 0.7 eV under the highest, and with nitrogen can put it further. Its conduction edge passes over up to as many empty levels that are spread over fewer than ten atoms.", "run_times": ["r²SCAN and HSE06 on the channel's crystal (4 atoms): 11 s on 16 vCPUs (Intel Xeon).", "melt, quench and vibrations of the glass with PET-MAD, 6 runs (117 atoms): 1,139 to 1,204 s each on 4 vCPUs (Intel Xeon).", "r²SCAN relaxation of the glass in the DFT code, 6 runs (117 atoms): 172 to 680 s each on 16 vCPUs (AMD EPYC, Intel Xeon).", "levels of the glass in the DFT code, once with HSE06 and twice with dielectric-dependent PBE0, 6 runs (117 atoms): 210 to 465 s each on 16 vCPUs (AMD EPYC).", "melt and quench of the insulator on the channel with PET-MAD, 10 runs (307 atoms): 902 to 2,682 s each on 16 vCPUs (AMD EPYC, Intel Xeon).", "r²SCAN relaxation of the stack in the DFT code, 10 runs (397 atoms): 417 to 800 s each on 16 vCPUs (AMD EPYC, Intel Xeon)."]}